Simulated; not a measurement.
{"formula": "Hf3Ge2", "space_group": "P4/mbm", "property": "dilute substitutional solute", "of": {"solute": "Zn"}, "method": {"name": "r²SCAN supercell, relaxed in a fixed cell and corrected for its strain", "program": "dft", "known_error": "In pure non-magnetic metals, plain r²SCAN missed 22 measured heats of solution by 0.13 eV on average and up to 0.5, 32 changes of volume by 0.6 Å³ and up to 3.8, with transition metals' the worst, and 18 bindings with a vacancy by 0.07 eV and up to 0.2, and all three heats at saturation were 0.3 to 0.7 eV too high; no compound was checked."}, "notes": ["One atom of Zn took the place of one of Ge or Hf in a supercell of 60 atoms that repeats every 10.1 Å, and the atoms were relaxed in the fixed cell. Each of three unlike sites was calculated.", "An element's sites are numbered in the order in which the structure lists them.", "The values leave out spin–orbit coupling."], "structure": {"cell": {"a": 7.115, "c": 3.703}, "sites": [["Hf", "2a", 0, 0, 0], ["Hf", "4h", 0.1698, 0.6698, 0.5], ["Ge", "4g", 0.3692, 0.8692, 0]], "relaxed_in": "r²SCAN", "starting_structure": "a calculated one from the Materials Project"}, "values": {"replaces": "Ge", "heat_of_solution_from_its_element_eV": 0.23, "chemical_potential_of_the_replaced_atom_for_that_heat_from_its_element_eV": -1.13, "heat_of_solution_at_saturation_eV": 0.41, "change_of_volume_Å3_per_solute_atom": 0.2}, "ground_state": {"method": "r²SCAN", "program": "dft", "energy_above_hull_meV_per_atom": 0, "magnetic_order": "none"}, "notes_on_the_results": {"notes": ["Its heat of solution on Ge is 0.23 eV, counted from hcp Zn (space group P6_3/mmc). That is for the growth of the host that favours the solute most, with a chemical potential, counted from the element at 0 K, of −1.13 eV for Ge, in equilibrium with solid Hf₂Ge from the Materials Project. The heat would be 0.89 eV on Hf1 and 2.01 eV on Hf2, in the growth that favours each. So those differences needn't be site preferences. The Zn prefers the site of Ge to that of Hf1 by 0.86 eV where the host is grown poorest in Ge, and the site of Ge to that of Hf1 by 0.34 eV where it is poorest in Hf. At saturation the heat on Ge is 0.41 eV, with chemical potentials, counted from the elements at 0 K, of −0.18 eV for Zn and −1.13 eV for Ge, in equilibrium with solid Hf₂Ge from the Materials Project and solid HfZn₂ from the Materials Project. The higher the heat at saturation, the less dissolves.", "With the Zn on Ge, relaxing moves the nearest atoms: 1 Ge by 0.06 Å inwards; 8 Hf by 0.01 Å outwards on average. The Zn ends 0.03 Å off the site, and as nearest neighbours has 1 Ge at 2.55 Å and 8 Hf at 2.74 to 2.85 Å. By the cell's stress and the host's bulk modulus, each atom of Zn would hardly change the crystal's volume, by 0.2 Å³. This state has no moments, and no run started with one on the solute.", "On Hf1 the Zn would change the volume by −4.6 Å³, and has 4 Ge at 2.81 Å and 8 Hf at 3.21 Å. On Hf2 it would change the volume by −1.1 Å³, and has 6 Ge at 2.70 to 2.87 Å and 4 Hf at 3.21 Å.", "No site between the atoms was calculated. Each cell was relaxed again after the Zn had been pushed 0.3 Å off its place, so that no symmetry could hold it. That gained no more than 0.02 eV. A lower form may still have been missed. Zero-point motion and the entropy of vibrations are left out."]}, "run_times": {"this_property": ["Choice of a supercell: 2 s on 16 vCPUs (AMD EPYC).", "r²SCAN single point, 3 runs (10 atoms, 768 k-points): 25 to 27 s each on 4 vCPUs (AMD EPYC), summing to 78 s.", "r²SCAN single point, 3 runs (60 atoms, 128 k-points): 2.2 to 5.5 min each on 16 vCPUs (AMD EPYC), summing to 13 min.", "r²SCAN relaxation in a fixed cell, 9 runs (60 atoms, 3×3×3 k-mesh): from 52 s (4 steps) to 6.8 min (7 steps) on 16 vCPUs (AMD EPYC), summing to 27 min.", "Together these used 11 vCPU-hours.", "Its runs, timed or not, include those on the perfect crystal, but not any shared ones behind its elements' energies and its competing phases."]}}